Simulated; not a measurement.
{"formula": "Sr3Mg5Zn6", "space_group": "Immm", "property": "Bader charges", "method": {"name": "r²SCAN, with Bader's analysis of the density", "program": "our DFT code", "known_error": "In our tests on over 100 crystals, our DFT code's and VASP's mean charges of an element differed by 0.01 e in the median, and by about 0.3 e at most, in perchlorates, where our DFT code's match a calculation with all the electrons."}, "notes": ["Sites are numbered by element in the order of the structure's list, and are given only where an element's atoms differ by 0.05 e or more.", "A Bader charge is not an oxidation state: in a salt it's usually smaller, and in an alloy it also counts how the atoms share the space.", "Our own script averages the atoms' charges, and gives any maximum of the density on a bond between two like atoms of a non-metal or metalloid to those atoms.", "Electrons between the atoms, as in an electride, count as an atom's unless the density has a maximum there."], "structure": {"cell": {"a": 4.485, "b": 10.862, "c": 13.641}, "sites": [["Sr", "2a", 0, 0, 0], ["Sr", "4i", 0, 0, 0.3135], ["Mg", "2d", 0.5, 0, 0.5], ["Mg", "8l", 0, 0.327, 0.3173], ["Zn", "4h", 0, 0.2079, 0.5], ["Zn", "8l", 0, 0.2836, 0.1015]], "relaxed_in": "r²SCAN", "starting_structure": "a calculated one from the Alexandria database"}, "values": {"mean_charges_e": {"Sr": 1.26, "Mg": 0.87, "Zn": -1.36}, "charges_of_unlike_sites_e": {"Sr1": 1.33, "Sr2": 1.23, "Mg1": 1.22, "Mg2": 0.79, "Zn1": -0.85, "Zn2": -1.61}, "mean_basin_volumes_Å3": {"Sr": 22.2, "Mg": 16.1, "Zn": 30.8}}, "ground_state": {"method": "r²SCAN", "program": "our DFT code", "energy_above_hull_meV_per_atom": 25, "magnetic_order": "none"}, "run_times": {"this_property": ["Our DFT code, r²SCAN single point with Bader charges (14 atoms, 288 k-points): 17 s on 16 vCPUs (AMD EPYC)."]}}